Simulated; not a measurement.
{"formula": "YZr2N3", "space_group": "I4/mmm", "property": "surface energy and work function", "of": {"face": "(1 1 0)", "termination": "YZr2N3, with YZr2N3 at 2.34 Å beneath it as cut"}, "method": {"name": "r²SCAN on a slab", "program": "dft", "known_error": "In our r²SCAN tests, work functions were 0.2 eV too low on average and up to 0.7 (37 faces of 16 crystals), and five elements' mean surface energies within 21% of measurement; compounds' are untested."}, "notes": ["Those differ slightly, which adds to the error of any difference between the runs, and can by itself fail a check.", "The surface stress is rough: in our test on one face of a metal, it went from 0.8 to 1.9 N/m with the mesh and the thickness.", "The slab is bare and stoichiometric. A learned potential (PET-OMat) chose its cut and starting positions, from which r²SCAN relaxed it. A reconstruction may have been missed, and no other thickness was tried."], "values": {"surface_energy_J_per_m2": 1.34, "work_function_eV": 1.8, "tensile_surface_stress_averaged_over_directions_N_per_m": 3.0, "outer_atoms_move_out_from_slab_middle_A": {"Zr": -0.2, "N": {"least": -0.06, "greatest": 0.05}, "Y": 0.09}}, "structure": {"cell": {"a": 3.313, "c": 13.997}, "sites": [["Y", "2a", 0, 0, 0], ["Zr", "4e", 0, 0, 0.332], ["N", "2b", 0, 0, 0.5], ["N", "4e", 0, 0, 0.1712]], "relaxed_in": "r²SCAN", "starting_structure": "a calculated one from the Alexandria database", "slab": {"atoms": 30, "thickness_A": 11.7, "surface_cell": {"a": 4.69, "b": 7.38, "gamma": 108.5}}}, "ground_state": {"method": "r²SCAN", "program": "dft", "energy_above_hull_meV_per_atom": 46, "magnetic_order": "none"}, "notes_on_the_results": {"notes": ["The cut breaks 18.3 Zr–Zr (3.28 to 3.31 Å), 12.2 Y–Zr (3.32 Å), 12.2 Zr–N (2.34 Å), 6.1 Y–N (2.34 Å) and 6.1 Y–Y (3.31 Å) bonds per nm², for the two new faces together."]}, "run_times": {"this_property": ["The learned potential PET-OMat, first guess at the structure, which DFT may not use (6 atoms): 9 s on 4 vCPUs (AMD EPYC).", "The learned potential PET-OMat, screening and relaxations of candidate slabs, 3 runs (at most 112 atoms): from 24 s (1 face) to 1.7 min (13 faces) on 16 vCPUs, summing to 2.9 min.", "r²SCAN relaxation in a fixed cell (12 atoms, 121 k-points, cell with vacuum, 6 steps): 32 s on 16 vCPUs (AMD EPYC).", "r²SCAN single point (12 atoms, 289 k-points, cell with vacuum): 40 s on 4 vCPUs (Intel Xeon 6975P-C).", "r²SCAN single point, 2 runs (6 atoms): 17 s (2,890 k-points) and 28 s (4,032 k-points) on 4 vCPUs (AMD EPYC).", "r²SCAN relaxation in a fixed cell, 4 runs (cell with vacuum): from 31 s (30 atoms, 64 k-points, 7 steps) to 96 s (60 atoms, 30 k-points, 6 steps) on 16 vCPUs (AMD EPYC), summing to 4.5 min.", "r²SCAN single point, 6 runs: from 19 s (12 atoms, 1,428 k-points) to 99 s (60 atoms, 72 k-points, cell with vacuum) on 16 vCPUs, summing to 5.3 min.", "r²SCAN single point (6 atoms, 2,856 k-points): 85 s on 4 vCPUs (Intel Xeon).", "Together these used 3.7 vCPU-hours.", "These runs were for 5 cuts of its faces together."]}}